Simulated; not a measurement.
{"formula": "Fe6O5F7", "space_group": "P1", "property": "relaxed structure and formation energy", "method": {"name": "r²SCAN+U (U = 2.5 eV on Fe)", "program": "dft", "known_error": "On oxides and halides with a U in our tests, it missed measured formation enthalpies by 0.03 eV per atom and volumes by 1% on average. Its competing phases and elements may have used any of our builds. Put on one zero, their energies agreed within 0.13 meV per atom in nine of ten, but about one magnetic run in fifty ended in another state."}, "notes": ["A learned potential took the relaxation's first steps, and DFT finished it. No distortion of lower symmetry was looked for, except any that an order of spins or orbitals brings, so the crystal may be unstable against one.", "The hull is built from a list of measured and predicted phases of these elements, in the same method. Most of those were relaxed by a learned potential and then loosely by DFT, which in a few left the potential's cell as it was.", "The energies of the metals with a U, and of O₂, F₂ and Cl₂, each have a shift that is fitted to measured formation enthalpies.", "In our tests on fluorides of Cr and Co, the method favoured the metal's higher valence by about 0.2 eV per metal atom, which bears on the energy above the hull.", "A label such as Fe1 counts that element's sites, in the structure's order.", "The formation energy is relative to Fe's fitted energy, O₂'s fitted energy and F₂'s fitted energy.", "In our tests on five chlorides and bromides, the gap in r²SCAN with a U was up to 1.5 eV too narrow. We have tested no fluoride, whose gap may be several eV too narrow.", "r²SCAN+U can choose the wrong magnetic order, or give one to a crystal that really has none."], "caution": "Some of these results are doubtful; see the notes after them.", "structure": {"cell": {"a": 4.692, "b": 5.606, "c": 7.664, "alpha": 85.51, "beta": 88.04, "gamma": 87.7}, "sites": [["Fe", "1a", 0, 0, 0], ["Fe", "1a", 0.0014, 0.3732, 0.6773], ["Fe", "1a", 0.4368, 0.5308, 0.9985], ["Fe", "1a", 0.4643, 0.8444, 0.6688], ["Fe", "1a", 0.5033, 0.1848, 0.3335], ["Fe", "1a", 0.9446, 0.7153, 0.3359], ["O", "1a", 0.1757, 0.0611, 0.7697], ["O", "1a", 0.1783, 0.7221, 0.1124], ["O", "1a", 0.2773, 0.5596, 0.7727], ["O", "1a", 0.7756, 0.6511, 0.5669], ["O", "1a", 0.7871, 0.9971, 0.2237], ["F", "1a", 0.1764, 0.3865, 0.431], ["F", "1a", 0.2736, 0.8816, 0.44], ["F", "1a", 0.273, 0.2294, 0.0945], ["F", "1a", 0.6781, 0.5029, 0.221], ["F", "1a", 0.6768, 0.8147, 0.9023], ["F", "1a", 0.6815, 0.1517, 0.5843], ["F", "1a", 0.7728, 0.3242, 0.9091]], "relaxed_in": "r²SCAN+U (U = 2.5 eV on Fe)", "before_relaxation": {"source": "a calculated one from the Materials Project", "space_group": "P1", "cell": {"a": 4.778, "b": 5.696, "c": 7.825, "alpha": 85.46, "beta": 88.27, "gamma": 87.89}, "sites": [["Fe", "1a", 0, 0, 0], ["Fe", "1a", 0.0069, 0.3749, 0.674], ["Fe", "1a", 0.4447, 0.5293, 0.9955], ["Fe", "1a", 0.4692, 0.8493, 0.6669], ["Fe", "1a", 0.4995, 0.1835, 0.3308], ["Fe", "1a", 0.9506, 0.7105, 0.3329], ["O", "1a", 0.1757, 0.0679, 0.7688], ["O", "1a", 0.177, 0.7176, 0.1105], ["O", "1a", 0.2873, 0.5665, 0.7713], ["O", "1a", 0.7853, 0.6494, 0.5647], ["O", "1a", 0.7992, 0.9908, 0.2198], ["F", "1a", 0.178, 0.3881, 0.4308], ["F", "1a", 0.2817, 0.8832, 0.4382], ["F", "1a", 0.2851, 0.2252, 0.0915], ["F", "1a", 0.6771, 0.4965, 0.2186], ["F", "1a", 0.6766, 0.8166, 0.8994], ["F", "1a", 0.679, 0.1485, 0.576], ["F", "1a", 0.7777, 0.3239, 0.9052]]}}, "values": {"formation_energy_eV_per_atom": -2.145, "energy_above_hull_meV_per_atom": 43, "band_gap_eV": 1.25, "gap_is_direct": false, "least_direct_gap_eV": 1.28, "density_g_per_cm3": 4.53, "volume_Å3_per_atom": 11.15, "magnetic_order": "ferrimagnetic", "kind_of_order_is_decided_in_this_method": true, "net_moment_μB_per_formula_unit": 1.0, "dimensions_of_bonding": 3, "is_polar": true, "nearest_neighbours_Å": {"Fe–O": 1.83, "Fe–F": 1.96}, "neighbours": {"Fe1 and Fe6": "3 O at 1.88 to 2.00 Å and 3 F at 2.03 to 2.19 Å [FeO₃F₃ octahedron, uneven bonds, angles 78 to 111°]", "Fe2 and Fe4": "3 O at 1.90 to 2.00 Å and 3 F at 1.99 to 2.16 Å [FeO₃F₃ octahedron, uneven bonds, angles 80 to 99°]", "Fe3": "2 O at 1.83 and 1.90 Å and 4 F at 1.96 to 2.07 Å [FeO₂F₄ octahedron, uneven bonds, angles 81 to 100°]", "Fe5": "1 O at 1.88 Å and 5 F at 2.03 to 2.15 Å [FeOF₅ octahedron, uneven bonds, angles 80 to 102°]", "O1 and O4": "3 Fe at 1.93 to 2.00 Å", "O2, O3 and O5": "3 Fe at 1.83 to 2.00 Å", "F1, F2, F4, F5 and F7": "3 Fe at 1.99 to 2.19 Å", "F3": "3 Fe (1 at 1.96, 1 at 2.04 and 1 at 2.15 Å)", "F6": "3 Fe (1 at 2.09, 1 at 2.11 and 1 at 2.16 Å)"}, "shortest_distances_of_other_pairs_Å": {"Fe–Fe": 2.93}, "lowest_mixture_of_other_formulas": [{"formula": "Fe2O3", "space_group": "R-3c", "share_of_atoms": 0.463, "formation_energy_eV_per_atom": -1.703, "structure_is_from": "the Materials Project"}, {"formula": "FeF3", "space_group": "R-3c", "share_of_atoms": 0.37, "formation_energy_eV_per_atom": -2.638, "structure_is_from": "the Materials Project"}, {"formula": "FeF2", "space_group": "P4_2/mnm", "share_of_atoms": 0.167, "formation_energy_eV_per_atom": -2.537, "structure_is_from": "the Materials Project"}], "energy_above_that_mixture_meV_per_atom": 43}, "notes_on_the_results": {"notes": ["Through their 3 O and 3 F, Fe1, Fe2, Fe4 and Fe6 each share edges with 2 Fe, and corners with 8 Fe (Fe–O/F–Fe 122 to 139°). Through its 2 O and 4 F, Fe3 shares edges with 2 Fe, and corners with 8 Fe (Fe–O/F–Fe 122 to 139°). Through its 1 O and 5 F, Fe5 shares edges with 2 Fe, and corners with 8 Fe (Fe–O/F–Fe 122 to 138°).", "Another structure of this formula, one from the Materials Project in space group C2, lies 10 meV per atom below the crystal. That structure has a formation energy of −2.155 eV per atom and 11.2 Å³ per atom, and is listed with 18 atoms in its primitive cell. On its own mesh of k-points, that structure's gap is 1.1 eV in r²SCAN+U (a full calculation may find another magnetic order, and a gap that differs by about 1 eV).", "Occupations of the d shells' natural orbitals, out of 1 for each spin, with U = 2.5 eV on Fe: Fe1, majority 1.00 × 2, 0.99 × 3 and minority 0.29, 0.17, 0.14, 0.10, 0.09; Fe2, majority 1.00, 0.99 × 3, 0.98 and minority 0.28, 0.17, 0.14, 0.10, 0.07; Fe3, majority 1.00, 0.99 × 3, 0.98 and minority 0.26, 0.19, 0.15, 0.11, 0.08; Fe4, majority 1.00, 0.99 × 3, 0.98 and minority 0.28, 0.17, 0.13, 0.11, 0.07. Other sites are left out.", "The electrons with a U may settle in several states, and this is the lowest that a search found in this cell.", "The band gap is indirect, from the zone-boundary point k = (0.5, 0.5, 0) to the zone-boundary point k = (0, 0, 0.5). Both edges of the gap belong to the majority spin. The least direct gap within one spin lies at the zone-boundary point k = (0, 0, 0.5). Here k is in the reciprocal axes of the conventional cell."]}, "run_times": {"relaxation_and_ground_state": ["The learned potential PET-OMat, first guess at the structure, which DFT may not use (18 atoms): 13 s on 4 vCPUs (Intel Xeon).", "r²SCAN+U single point, 59 runs (spin-polarised): from 12 s (18 atoms, 72 k-points, light settings) to 60 s (18 atoms, 192 k-points) on 16 vCPUs, summing to 24 min.", "r²SCAN+U single point, 3 runs (18 atoms, light settings): from 10 s (24 k-points, spin-polarised) to 20 s (72 k-points) on 4 vCPUs, summing to 44 s.", "r²SCAN+U search for the lowest filling of the orbitals, 2 runs (18 atoms, spin-polarised, light settings): 22 s (18 k-points) and 3.8 min (12 k-points) on 4 vCPUs.", "r²SCAN+U relaxation, 3 runs (spin-polarised): from 32 s (18 atoms, 48 k-points, 7 steps) to 49 s (18 atoms, 90 k-points, 6 steps) on 16 vCPUs (AMD EPYC), summing to 2.1 min.", "r²SCAN+U single point with band energies, 2 runs (18 atoms, 192 k-points, spin-polarised): 43 s (bands at 66 k-points) and 72 s (bands at 180 k-points) on 16 vCPUs (AMD EPYC).", "Together these used 7.9 vCPU-hours."]}}